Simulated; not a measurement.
{"property": "adsorption energy", "adsorbate": "WCl6", "adsorbate_name": "tungsten hexachloride", "adsorbate_formula": "Cl6W", "surface": "α-cristobalite SiO₂(101) with 4.9 single silanols per nm²", "series": ["Adsorption of compounds of W on α-cristobalite SiO₂(101) with 4.9 single silanols per nm², changing the ligands", "Adsorption of WCl6 on hydroxylated crystalline oxides, changing the oxide", "Adsorption of WCl6 on hydroxylated SiO₂, changing its form and face", "Adsorption of WCl6 on the metals, nitrides and oxides that meet in selective deposition, changing the surface"], "definition": "The energy of the slab with one adsorbate, less those of the relaxed clean slab and the free adsorbate, so that a negative one means binding. It has no zero-point, thermal or spin–orbit term.", "method": "Plane-wave PAW DFT, with a dipole correction and Gaussian smearing of 0.01 eV, extrapolated to none. r²SCAN+rVV10 relaxed the slabs at a cutoff of 570 eV with the Γ point. rev-vdW-DF2, RPBE-D3, HSE06-D3 and ωB97M-V are self-consistent single points on those structures, at 510 eV (570 for ωB97M-V). D3 is the dftd3 library's, with zero damping for RPBE and Becke–Johnson damping for HSE06. The free adsorbate is in a box, at Γ. The DFT code's cutoffs are the middle of a smooth edge, and its single points have its search for lower electronic states. The slab's runs have no spin, and that with the adsorbate was tested for a magnetic state.", "slab": "The slab was cut from the bulk crystal, with two sheets of tetrahedra. Its lowest layers are held at the bulk's places, and their cut bonds are capped with H. Its top was annealed with the learned potential PET-MAD-S 1.6, and r²SCAN+rVV10 then chose among several forms. Its cell has 64 O, 32 Si and 16 H, and one adsorbate on one side, which is 0.61 per nm².", "search": "The learned potential PET-MAD with D3 and another learned potential proposed poses from 240 starts and 48 further moves. DFT took a few steps in 10 trials, and went on to relax 4. The search was for the whole molecule, and didn't look for its reactions, whose products may lie much lower. Starts were put in contact, so a barrier may lie between the gas and a structure here.", "known_errors": "Against 14 measured energies of small molecules on hydroxylated silica, r²SCAN+rVV10 failed our check. It missed them by 0.51 eV on average (95% of their mean), mostly binding too strongly, and changes between like cases by 0.30 eV (326%). The other methods' errors in the energies were 83% in rev-vdW-DF2, 78% in RPBE-D3, 101% in HSE06-D3 and 93% in ωB97M-V. All but one of those cases set a powder against the best site of a small patch of glass, which has deep hollows and strained Si. They leave out additions across a Si–O bond, by a rule made after the first results. On quartz, the one crystal, r²SCAN+rVV10's error was 5%. None of those adsorbates had Cl or W. In 76 adsorptions of molecules on silicon and, less often, its oxide and nitride, mostly weak ones, the mean differences from our values corrected to CCSD(T) were 8% (0.05 eV) for r²SCAN+rVV10, 10% for rev-vdW-DF2, 12% for ωB97M-V, 15% for RPBE-D3 and 17% for HSE06-D3. In 70 random cases, two searches that were at least as thorough as this one differed by over 0.05 eV in five (by up to 1.2 eV, or about 50%), and in a sixth only one of them found a minimum with the molecule whole. So a lower structure is missed in a few per cent or more. In 25 cases, 1.3 to 2 times the area moved the energy by 0.02 eV on average (1%), and 0.19 at most. In 27 cases on nine crystalline faces, a slab half as thick again moved it by 0.01 eV on average (1%) and 0.08 at most, but on rutile TiO₂(110) the thickness moved it by up to 0.3 eV (12%).", "adsorption_energy_eV": {"r²SCAN+rVV10": -0.51, "rev-vdW-DF2": -0.43, "RPBE-D3": -0.48, "HSE06-D3": -0.64, "ωB97M-V": -0.53}, "agreement": "The 5 functionals agree on the sign. They span 0.21 eV, or 41% of r²SCAN+rVV10's value.", "log10_of_the_desorption_rate_per_s": {"about": "Only an estimate, which takes the binding energy for the barrier. Its prefactor of 1e16 per second is assumed, and could be off by two or three powers of ten. Each 0.1 eV of error in the energy is about another, and r²SCAN+rVV10 mostly binds too strongly, so the true rate is probably higher, and may lie outside the range. A reaction may come first.", "150 °C": {"r²SCAN+rVV10": 10, "range_over_the_functionals": [8, 11]}, "300 °C": {"r²SCAN+rVV10": 12, "range_over_the_functionals": [10, 12]}}, "in_r²SCAN+rVV10": {"geometry": {"about": "A bond here is a distance within 0.4 Å of the sum of two covalent radii, or 0.3 Å with H.", "binding": "No atom of it is within bonding distance of the surface. It accepts 1 hydrogen bond.", "hydrogen_bonds_ang": [{"surface O–H···Cl": 2.34}], "height_of_its_lowest_Cl_over_the_outermost_O_ang": 1.06, "its_most_changed_bonds_free_and_adsorbed_ang": {"W–Cl": [[2.291, 2.329], [2.291, 2.275], [2.291, 2.276], [2.291, 2.288]]}, "largest_move_in_the_slab_but_for_H_ang": {"O": 0.27}, "shortest_distance_to_its_periodic_images_ang": 9.87}, "parts_of_the_energy_eV": {"straining_the_slab": 0.05, "straining_the_adsorbate": 0.02, "joining_the_two_in_those_shapes": -0.58}, "rVV10's_term_within_the_whole_eV": -0.35, "bader_charges_e": {"net_on_the_adsorbate's_atoms": 0.01, "at_its_closest_bonds_before_and_after": {"surface H (which had bonds to 1 O)": [0.62, 0.62], "adsorbate Cl (which had bonds to 1 W)": [-0.42, -0.47]}}, "dipole_of_the_free_adsorbate_debye": 0.0, "shift_of_the_vacuum_level_on_adsorption_eV": -0.14, "structure": {"about": "In Å, from the slab's nearest atom, with z along the outward normal.", "cell_ang": [[12.857, 0.0, 0.0], [-2.052, 12.692, 0.0], [0.0, 0.0, 29.0]], "adsorbate": ["W -0.27 -2.92 2.34", "Cl 1.14 -1.19 1.66", "Cl 0.85 -4.33 0.94", "Cl -1.66 -4.61 2.96", "Cl 1.20 -3.42 4.02", "Cl -1.33 -1.48 3.76", "Cl -1.72 -2.32 0.67"], "nearest_atoms_of_the_slab": ["H 0.00 0.00 0.00", "H 3.30 -0.32 -0.33", "O -0.67 -4.04 -1.78", "O -0.26 0.51 -0.78", "O 3.35 0.64 -0.35", "O 1.85 -3.78 -2.44", "O -2.26 -5.72 -0.40", "O 3.59 -2.70 -0.73", "O -1.89 -0.69 -2.57", "O 0.46 -1.64 -2.21", "Si -1.95 -5.02 -1.83", "O -3.26 -4.15 -2.18", "Si -0.38 -0.26 -2.20", "H -1.93 -6.62 -0.26", "Si 0.38 -3.19 -2.68", "O -4.38 -0.85 -1.74"]}}, "orbital_levels_from_the_vacuum_eV": {"about": "A thin slab's edges differ from a thick crystal's, and may be those of either face. An empty level within 1.2 eV of the vacuum is left out.", "r²SCAN+rVV10": {"clean_slab_over_the_whole_zone": {"highest_filled": -8.31, "lowest_empty": -1.59}, "free_adsorbate": {"highest_filled": -8.13, "lowest_empty": -5.73}, "with_the_adsorbate_on_the_mesh": {"highest_filled": -8.06, "lowest_empty": -5.87, "shares_of_those_on_the_adsorbate": [0.02, 0.98]}}, "HSE06": {"clean_slab_over_the_whole_zone": {"highest_filled": -9.17, "lowest_empty": -1.4}, "free_adsorbate": {"highest_filled": -8.75, "lowest_empty": -5.55}, "with_the_adsorbate_on_the_mesh": {"highest_filled": -8.8, "lowest_empty": -5.67, "shares_of_those_on_the_adsorbate": [0.96, 0.98]}}}, "runs_below": "They are those on the slab with its adsorbate, and any that ran out of memory. The references' had like inputs, and are left out with their warnings. The first steps were stopped after six on purpose, which the DFT code can call a failure.", "run_times": ["relaxations with a learned potential, and not DFT (119 atoms): 29 s on one shared H100.", "search for poses with the learned potential PET-MAD-S 1.6.0 and D3 (119 atoms): 1,414 s on 16 vCPUs (AMD EPYC).", "r²SCAN+rVV10 first steps from several poses in the DFT code, 3 runs (119 atoms): 146 to 418 s each on 8 vCPUs (AMD EPYC).", "r²SCAN+rVV10 relaxation, 4 runs (119 atoms): 67 to 367 s each on 8 vCPUs (AMD EPYC).", "r²SCAN+rVV10 single point (119 atoms): 271 s on 8 vCPUs (AMD EPYC).", "rev-vdW-DF2 and RPBE single points (119 atoms): 45 s on 8 vCPUs (AMD EPYC).", "HSE06 single point (119 atoms): 19 s on one H200.", "ωB97M-V single point (119 atoms): 24 s on one H200."]}